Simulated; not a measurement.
{"formula": "CaCoAs2", "space_group": "P4/nmm", "property": "relaxed structure and formation energy", "method": {"name": "r²SCAN", "program": "dft", "known_error": "On magnetic metals in our tests, it missed measured formation enthalpies by 0.08 eV per atom and volumes by 2% on average. Its competing phases and elements may have used any of our builds. Put on one zero, their energies agreed within 0.13 meV per atom in nine of ten, but about one magnetic run in fifty ended in another state."}, "notes": ["A learned potential took the relaxation's first steps, and DFT finished it. No distortion of lower symmetry was looked for, except any that an order of spins or orbitals brings, so the crystal may be unstable against one.", "The hull is built from a list of measured and predicted phases of these elements, in the same method. Most of those were relaxed by a learned potential and then loosely by DFT, which in a few left the potential's cell as it was.", "In our tests the cohesive energies of 22 transition metals missed by 0.4 eV per atom on average, and a compound carries its elements' errors in proportion.", "The states at the Fermi level are averaged over about 0.1 eV.", "A label such as As1 counts that element's sites, in the structure's order.", "Our list of phases has no other structure of this formula, so none was compared.", "r²SCAN puts the magnetic metals Cr, Fe and Co too low in energy beside many of their compounds, so one that has been made can seem unstable, most of all where that element is among its competing phases. In our tests, the formation energies of CoSb, Co₂P, Zr₂Co, HfCo₂, FeGe, FeSi and Cr₃Si lay about 0.1 to 0.2 eV per atom above measured ones, but those of Pt's alloys with Cr or Fe (CrPt₃, FePt, FePt₃ and Fe₃Pt) lay about as far below.", "r²SCAN can give a metal moments that are too large, or that the real one lacks, and can choose the wrong order."], "caution": "Some of these results are doubtful; see the notes after them.", "values": {"formation_energy_eV_per_atom": -0.69, "energy_above_hull_meV_per_atom": 58, "cohesive_energy_eV_per_atom": 3.83, "band_gap_eV": 0.0, "states_at_fermi_level_per_eV_per_atom": 0.45, "unenhanced_sommerfeld_coefficient_mJ_per_K2_per_mol_of_atoms": 1.06, "density_g_per_cm3": 5.43, "volume_Å3_per_atom": 19.01, "magnetic_order": "antiferromagnetic", "kind_of_order_is_decided_in_this_method": true, "net_moment_μB_per_formula_unit": 0.0, "dimensions_of_bonding": 3, "is_polar": false, "nearest_neighbours_Å": {"Co–As": 2.32, "As–As": 2.76, "Ca–As": 3.05}, "neighbours": {"Ca": "8 As (4 at 3.05 and 4 at 3.09 Å)", "Co": "4 As at 2.32 Å and 4 Co at 2.76 Å [CoAs₄ tetrahedron, angles 107 to 114°]", "As1": "4 As at 2.76 Å and 4 Ca at 3.05 Å", "As2": "4 Co at 2.32 Å and 4 Ca at 3.09 Å"}, "shortest_distances_of_other_pairs_Å": {"Ca–Co": 3.29, "Ca–Ca": 3.91}, "lowest_mixture_of_other_formulas": [{"formula": "CaAs", "space_group": "P-62m", "share_of_atoms": 0.5, "formation_energy_eV_per_atom": -1.288, "structure_is_from": "the Materials Project"}, {"formula": "CoAs2", "space_group": "P2_1/c", "share_of_atoms": 0.375, "formation_energy_eV_per_atom": -0.277, "structure_is_from": "the Materials Project"}, {"formula": "Co", "share_of_atoms": 0.125}], "energy_above_that_mixture_meV_per_atom": 58}, "structure": {"origin_choice": 2, "cell": {"a": 3.905, "c": 9.971}, "sites": [["Ca", "2c", 0.25, 0.25, 0.2655], ["Co", "2a", 0.75, 0.25, 0], ["As", "2b", 0.75, 0.25, 0.5], ["As", "2c", 0.25, 0.25, 0.8736]], "relaxed_in": "r²SCAN", "before_relaxation": {"source": "a calculated one from the Alexandria database", "space_group": "P4/nmm", "origin_choice": 2, "cell": {"a": 3.934, "c": 9.963}, "sites": [["Ca", "2c", 0.25, 0.25, 0.2649], ["Co", "2a", 0.75, 0.25, 0], ["As", "2b", 0.75, 0.25, 0.5], ["As", "2c", 0.25, 0.25, 0.8733]]}}, "notes_on_the_results": {"notes": ["Through its 8 As, Ca shares faces with 4 Ca, edges with 4 Ca and 4 Co, and corners with 4 Ca and 8 Co. Through its 4 As, Co shares edges with 4 Ca and 4 Co, and corners with 8 Ca and 4 Co (Co–As–Co 114°).", "The formation energy is relative to fcc Ca, ferromagnetic fcc Co (lower in r²SCAN than its usual form) and black As (not its usual form).", "In its magnetic order, a distortion strains the crystal by up to 1.2%, which is averaged out in the structure that is given."]}, "run_times": {"relaxation_and_ground_state": ["The learned potential PET-OMat, first guess at the structure, which DFT may not use (8 atoms): 9 s on 4 vCPUs (AMD EPYC).", "r²SCAN single point, 9 runs: from 9 s (8 atoms, 200 k-points, light settings) to 29 s (16 atoms, 100 k-points, spin-polarised, light settings) on 4 vCPUs (AMD EPYC), summing to 2.8 min.", "r²SCAN single point, 12 runs (spin-polarised): from 10 s (16 atoms, 100 k-points, light settings) to 72 s (32 atoms, 200 k-points) on 16 vCPUs (AMD EPYC), summing to 4.5 min.", "r²SCAN relaxation, 7 runs (spin-polarised): from 12 s (8 atoms, 256 k-points, 5 steps) to 1.8 min (32 atoms, 200 k-points, 4 steps) on 16 vCPUs (AMD EPYC), summing to 5.2 min.", "r²SCAN single point (8 atoms, 200 k-points, spin-polarised, light settings): 55 s on 4 vCPUs (AMD EPYC).", "r²SCAN single point with band energies (16 atoms, 400 k-points, bands at 165 k-points, spin-polarised): 57 s on 16 vCPUs (AMD EPYC).", "Together these used 3.1 vCPU-hours."]}}